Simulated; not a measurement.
{"formula": "Li2AlO(BO3)", "space_group": "P2_1/c", "property": "orbital make-up of the electronic states", "method": {"name": "r²SCAN, with Löwdin's projections of the states", "program": "our DFT code", "known_error": "In our tests on 61 crystals, our DFT code and VASP agreed within 0.05 eV on a centre and 1 point on a share nine times in ten, but another choice of orbitals often changes a share by 10 to 60% of itself, and typically moves a centre by 0.1 eV, or by 0.3 for an early metal's d and 0.7 for a metal's p."}, "notes": ["Our DFT code projects the states on free atoms' orbitals, made orthogonal by Löwdin's method, and our own script averages over energy, so counts and shares are approximate.", "A shell's centre is the mean energy of the middle 80% of its filled states, over all its element's atoms, and its marks are the means around their 10% and 90% points. Its count includes its share of the bonds, so a formally empty shell has one too.", "What a shell has below the lowest energy that is counted, as in the 2s bands of N, O and F, is left out, so its count can be short.", "Energies are from the valence-band top, and states are counted down to −12 eV. A shell may have gaps between its marks, so its centre is a mean and needn't be a level. Weight in a distant band can pull a mark far out, and the centre too.", "The shares of the highest filled and the lowest empty state are means over any states that are degenerate with them. Those within 0.3 eV can differ, since a flatter band nearby can outweigh that state.", "The remaining notes are on the crystal's structure and ground state.", "The gap in r²SCAN is typically 20 to 30% too narrow, by our tests."], "caution": "Some of these results are doubtful; see the notes after them.", "values": {"filled_shells": {"Al 3p": {"electrons_per_atom": 0.7, "centre_eV": -3.44, "lower_mark_eV": -5.5, "upper_mark_eV": -1.4}, "B 2p": {"electrons_per_atom": 1.1, "centre_eV": -4.08, "lower_mark_eV": -5.4, "upper_mark_eV": -2.2}, "O 2p": {"electrons_per_atom": 5.2, "centre_eV": -2.32, "lower_mark_eV": -5.3, "upper_mark_eV": -0.4}}, "shares_within_0.3_eV_of_the_valence_band_top_percent": {"O 2p": 97, "the rest": 2}, "shares_within_0.3_eV_of_the_conduction_band_bottom_percent": {"O 2p": 3, "Al 3p": 1, "the rest": 96}, "shares_of_the_highest_filled_state_percent": {"O 2p": 98, "the rest": 2}, "shares_of_the_lowest_empty_state_percent": {"O 2p": 1, "the rest": 99}}, "structure": {"cell": {"a": 6.282, "b": 5.049, "c": 10.27, "beta": 95.79}, "sites": [["Li", "4e", 0.1061, 0.1368, 0.2882], ["Li", "4e", 0.2257, 0.1714, 0.5721], ["Al", "4e", 0.4988, 0.6489, 0.658], ["B", "4e", 0.2013, 0.6773, 0.4409], ["O", "4e", 0.0505, 0.7022, 0.8598], ["O", "4e", 0.2642, 0.087, 0.9206], ["O", "4e", 0.3026, 0.6942, 0.0495], ["O", "4e", 0.3992, 0.1441, 0.2157]], "relaxed_in": "r²SCAN", "starting_structure": "a measured one from the Crystallography Open Database"}, "ground_state": {"method": "r²SCAN", "program": "our DFT code", "energy_above_hull_meV_per_atom": 13, "magnetic_order": "none"}, "notes_on_the_results": {"notes": ["The rest of the states lies in shells that aren't named, such as most elements' outer s, or in no orbital, as between the atoms. At the conduction-band bottom it is so large that the named shells are a poor description. Most metals' empty p shells aren't projected on, so their neighbours' counts and shares take in part of that weight."]}, "run_times": {"this_property": ["Our DFT code, r²SCAN single point with density of states (32 atoms, 60 k-points, 594-point k-mesh for the density of states): 26 s on 16 vCPUs (AMD EPYC)."]}}